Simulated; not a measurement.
{"material": "CdPSe₃ on GeSe", "family": "stacked monolayers of unlike semiconductors", "design": {"first": "GeSe", "second": "CdPSe3"}, "what": "The band offsets of one monolayer on another. The barrier for an electron is the second sheet's conduction edge less the first's, and for a hole the first's valence edge less the second's. Where a sheet's two faces are of different elements, the one named last faces the other sheet. A polar sheet's free structure may be given either way up. No sheet's stability was tested. Structures are Cartesian, in Å.", "method": "Each free sheet is relaxed in r²SCAN+rVV10 within its structure type, after a rough relaxation in PBEsol. Its band edges against the vacuum are HSE06's, with r²SCAN's shift by spin–orbit coupling. A slightly strained common cell, relaxed in r²SCAN+rVV10, adds the dipole that joining makes. It stands for a twisted or incommensurate stack, on which the spacing and binding depend. The sheets' mixing of states and screening of each other are left out, as are excitons, and an alloy is one ordered cell. All is in VASP, without spin polarisation.", "check_against_measurements": {"summary": "No barrier for electrons was scored against a measurement in this family. Five between dichalcogenides of Mo, W or Pt were missed by 0.07 eV on average (Baranowski 2017, Li 2021, Catanzaro 2023, Zhao 2024, Zhang 2025). The one that was found for another sheet, from MoS₂ into BN, is converted from two measurements for holes that disagree (Xing 2020, Huberich 2026), and the calculation is 1.3 eV under their mean. The barrier for holes failed its check, mostly through doubtful measurements that it missed by up to 2.8 eV, as from WSe₂ into SnS₂ (Zribi 2019). It was 0.4 to 0.5 eV too small into BN from three dichalcogenides (Ulstrup 2019, Sushko 2020, Magorrian 2022), and 0.4 too large from MoSe₂ into PbI₂ (Xiao 2020). From WS₂ into GaS it is 0.97 eV, against 0.58 for stoichiometric GaS and 0.92 for a sulphur-poor film (Lu 2021). The least change below is a guess from those misses. No binding energy was checked.", "properties": {"barrier for electrons": {"bar": "unchecked", "least_change_taken_as_resolved": "0.6 eV"}}, "failed": {"barrier for holes": "an error in a change of 1.12 eV, against a bar of 0.35 and 1.07 for predicting no change, mostly through three doubtful measurements among nine"}}, "first": {"name": "GeSe", "formula": "GeSe", "structure_type": "puckered, like black phosphorus", "edges_against_the_facing_vacuum_eV": {"r2SCAN": {"valence": -4.908, "conduction": -3.314}, "HSE06": {"valence": -5.065, "conduction": -3.193}, "HSE06_with_spin_orbit_shift": {"valence": -5.048, "conduction": -3.229}}, "edges_in_this_cell's_zone": ["0.55 Å⁻¹ from Γ", "0.65 Å⁻¹ from Γ"], "gap_eV": 1.819, "least_direct_gap_eV": 2.076, "vacuum_rise_from_far_to_facing_side_eV": -0.0, "before_relaxing": {"symbols": ["Ge", "Se", "Ge", "Se"], "cell": [[3.96, 0.0, 0.0], [0.0, 4.368, 0.0], [0.0, 0.0, 16.544]], "positions": [[0.0, 0.17472, 9.544], [1.98, 2.00928, 9.544], [1.98, 2.35872, 7.0], [0.0, -0.17472, 7.0]]}, "relaxed": {"symbols": ["Ge", "Se", "Ge", "Se"], "cell": [[3.786147, 0.0, 0.0], [0.0, 4.580577, 0.0], [0.0, 0.0, 16.58345]], "positions": [[0.0, 0.279277, 9.58345], [1.893074, 2.011011, 9.462981], [1.893074, 2.569566, 7.0], [0.0, 4.3013, 7.120468]]}}, "second": {"name": "CdPSe3", "formula": "CdPSe3", "structure_type": "a honeycomb of cations around pairs of P, like FePS₃", "edges_against_the_facing_vacuum_eV": {"r2SCAN": {"valence": -5.884, "conduction": -4.01}, "HSE06": {"valence": -6.225, "conduction": -3.851}, "HSE06_with_spin_orbit_shift": {"valence": -6.217, "conduction": -3.848}}, "edges_in_this_cell's_zone": ["K", "Γ"], "gap_eV": 2.368, "least_direct_gap_eV": 2.608, "vacuum_rise_from_far_to_facing_side_eV": 0.0, "before_relaxing": {"symbols": ["Cd", "Cd", "Se", "Se", "Se", "Se", "Se", "Se", "P", "P"], "cell": [[6.65399, 0.0, 0.0], [-3.326995, 5.762524, 0.0], [0.0, 0.0, 17.541777]], "positions": [[0.0, 0.0, 8.876897], [3.326995, 1.920841, 8.66488], [-1.003358, 1.968342, 7.0], [1.120682, 2.036079, 10.541777], [-1.120682, 5.647286, 7.0], [-2.124039, 3.773946, 10.541777], [1.003358, 5.715023, 10.541777], [2.124039, 3.90942, 7.0], [0.0, 3.841683, 7.637101], [0.0, 3.841683, 9.904676]]}, "relaxed": {"symbols": ["Cd", "Cd", "Se", "Se", "Se", "Se", "Se", "Se", "P", "P"], "cell": [[6.523914, 1e-06, 0.0], [-3.261958, 5.649875, 0.0], [0.0, 0.0, 17.546954]], "positions": [[0.0, 0.0, 8.832811], [3.261957, 1.883292, 8.714143], [-1.013118, 1.935481, 7.0], [1.079222, 1.973647, 10.546954], [-1.079223, 5.559521, 7.0], [-2.09234, 3.728418, 10.546954], [1.013117, 5.597686, 10.546954], [2.09234, 3.804749, 7.0], [-0.0, 3.766584, 7.644017], [-0.0, 3.766584, 9.902937]]}}, "alignment": "type II, with electrons in CdPSe₃ and holes in GeSe, 1.15 eV apart", "barriers_from_first_into_second_eV": {"electron": -0.67, "hole": 1.219}, "stack": {"principal_strains": [[-0.0026, -0.0249], [0.0269, 0.0026]], "spacing_A": 3.377, "rigid_binding_meV_per_A2": 16.81, "rise_of_second_sheet_by_the_dipole_eV": -0.05, "before_relaxing": {"symbols": ["Ge", "Se", "Ge", "Se", "Ge", "Se", "Ge", "Se", "Ge", "Se", "Ge", "Se", "Ge", "Se", "Ge", "Se", "Ge", "Se", "Ge", "Se", "Ge", "Se", "Ge", "Se", "Ge", "Se", "Ge", "Se", "Ge", "Se", "Ge", "Se", "Ge", "Se", "Ge", "Se", "Cd", "Cd", "Se", "Se", "Se", "Se", "Se", "Se", "P", "P", "Cd", "Cd", "Se", "Se", "Se", "Se", "Se", "Se", "P", "P", "Cd", "Cd", "Se", "Se", "Se", "Se", "Se", "Se", "P", "P", "Cd", "Cd", "Se", "Se", "Se", "Se", "Se", "Se", "P", "P"], "cell": [[11.329134, 0.0, 0.0], [-0.0, 13.399272, 0.0], [0.0, 0.0, 23.829404]], "positions": [[-0.0, 0.272317, 9.58345], [1.888189, 1.960894, 9.462981], [1.888189, 2.50553, 7.0], [-0.0, 4.194107, 7.120468], [-0.0, 4.738741, 9.58345], [1.888189, 6.427319, 9.462981], [1.888189, 6.971954, 7.0], [-0.0, 8.660531, 7.120468], [-0.0, 9.205165, 9.58345], [1.888189, 10.893743, 9.462981], [1.888189, 11.438378, 7.0], [-0.0, 13.126955, 7.120468], [3.776378, 0.272317, 9.58345], [5.664567, 1.960894, 9.462981], [5.664567, 2.50553, 7.0], [3.776378, 4.194107, 7.120468], [3.776378, 4.738741, 9.58345], [5.664567, 6.427319, 9.462981], [5.664567, 6.971954, 7.0], [3.776378, 8.660531, 7.120468], [3.776378, 9.205165, 9.58345], [5.664567, 10.893743, 9.462981], [5.664567, 11.438378, 7.0], [3.776378, 13.126955, 7.120468], [7.552756, 0.272317, 9.58345], [9.440945, 1.960894, 9.462981], [9.440945, 2.50553, 7.0], [7.552756, 4.194107, 7.120468], [7.552756, 4.738741, 9.58345], [9.440945, 6.427319, 9.462981], [9.440945, 6.971954, 7.0], [7.552756, 8.660531, 7.120468], [7.552756, 9.205165, 9.58345], [9.440945, 10.893743, 9.462981], [9.440945, 11.438378, 7.0], [7.552756, 13.126955, 7.120468], [5.974567, 10.219454, 14.996593], [4.086377, 6.869636, 15.115261], [7.824491, 9.018334, 16.829404], [6.026892, 7.910042, 13.28245], [9.69862, 5.829229, 16.829404], [9.660354, 7.977927, 13.28245], [7.90102, 4.720939, 13.28245], [6.065156, 5.761345, 16.829404], [7.862755, 6.869635, 16.185387], [7.862755, 6.869635, 13.926467], [0.31, 6.869636, 14.996593], [9.750944, 3.519818, 15.115261], [2.159924, 5.668515, 16.829404], [0.362325, 4.560224, 13.28245], [4.034053, 2.479411, 16.829404], [3.995787, 4.628109, 13.28245], [2.236453, 1.371121, 13.28245], [0.400589, 2.411527, 16.829404], [2.198188, 3.519817, 16.185387], [2.198188, 3.519817, 13.926467], [5.974567, 3.519818, 14.996593], [4.086378, 0.17, 15.115261], [7.824491, 2.318697, 16.829404], [6.026892, 1.210406, 13.28245], [9.69862, 12.528865, 16.829404], [9.660355, 1.278291, 13.28245], [7.90102, 11.420575, 13.28245], [6.065156, 12.460981, 16.829404], [7.862756, 0.169999, 16.185387], [7.862756, 0.169999, 13.926467], [0.31, 0.17, 14.996593], [9.750944, 10.219454, 15.115261], [2.159924, 12.368152, 16.829404], [0.362325, 11.25986, 13.28245], [4.034053, 9.179047, 16.829404], [3.995787, 11.327745, 13.28245], [2.236453, 8.070757, 13.28245], [0.400589, 9.111163, 16.829404], [2.198188, 10.219454, 16.185387], [2.198188, 10.219454, 13.926467]]}, "relaxed": {"symbols": ["Ge", "Se", "Ge", "Se", "Ge", "Se", "Ge", "Se", "Ge", "Se", "Ge", "Se", "Ge", "Se", "Ge", "Se", "Ge", "Se", "Ge", "Se", "Ge", "Se", "Ge", "Se", "Ge", "Se", "Ge", "Se", "Ge", "Se", "Ge", "Se", "Ge", "Se", "Ge", "Se", "Cd", "Cd", "Se", "Se", "Se", "Se", "Se", "Se", "P", "P", "Cd", "Cd", "Se", "Se", "Se", "Se", "Se", "Se", "P", "P", "Cd", "Cd", "Se", "Se", "Se", "Se", "Se", "Se", "P", "P", "Cd", "Cd", "Se", "Se", "Se", "Se", "Se", "Se", "P", "P"], "cell": [[11.329134, 0.0, 0.0], [0.0, 13.399272, 0.0], [0.0, 0.0, 23.529356]], "positions": [[11.326748, 0.277948, 9.643679], [1.882664, 2.017932, 9.484907], [1.885591, 2.489496, 7.0], [0.00022, 4.226372, 7.076047], [11.323943, 4.69423, 9.569488], [1.886488, 6.440253, 9.543496], [1.887725, 6.947136, 7.06248], [11.326417, 8.673612, 7.177576], [0.004129, 9.186734, 9.660322], [1.896986, 10.913237, 9.526597], [1.891106, 11.405979, 7.044535], [0.003182, 13.138718, 7.170319], [3.770594, 0.279774, 9.64465], [5.658623, 2.012888, 9.497332], [5.661569, 2.487395, 7.007456], [3.774454, 4.22394, 7.067912], [3.772927, 4.689236, 9.56528], [5.661465, 6.43262, 9.528537], [5.664361, 6.939963, 7.049208], [3.779489, 8.673564, 7.168077], [3.788257, 9.185292, 9.651385], [5.675617, 10.925334, 9.536807], [5.666703, 11.411045, 7.056568], [3.774678, 13.140693, 7.171174], [7.551092, 0.278477, 9.639331], [9.440801, 2.014029, 9.489403], [9.441326, 2.488971, 7.004121], [7.550762, 4.219202, 7.080276], [7.550264, 4.691742, 9.574078], [9.432024, 6.438033, 9.521576], [9.437361, 6.943869, 7.045908], [7.549836, 8.67534, 7.16055], [7.560203, 9.182841, 9.6444], [9.447629, 10.92174, 9.535029], [9.443501, 11.409815, 7.05382], [7.555115, 13.144531, 7.167751], [5.970372, 10.220247, 14.697402], [4.08479, 6.884511, 14.808452], [7.833666, 8.981786, 16.515568], [6.030113, 7.914746, 12.997424], [9.69619, 5.839993, 16.507858], [9.661546, 7.974055, 12.982434], [7.897093, 4.769244, 13.000402], [6.07042, 5.783601, 16.511999], [7.865387, 6.876664, 15.881417], [7.866772, 6.885425, 13.626998], [0.308861, 6.88232, 14.70125], [9.753349, 3.520514, 14.821045], [2.167323, 5.63227, 16.510725], [0.373656, 4.544806, 13.005432], [4.028878, 2.486546, 16.524151], [4.001476, 4.610718, 13.014718], [2.24233, 1.393718, 13.027325], [0.403446, 2.430873, 16.519733], [2.200125, 3.520618, 15.891066], [2.203238, 3.510827, 13.640778], [5.977402, 3.514182, 14.716228], [4.0947, 0.160947, 14.814726], [7.832435, 2.275123, 16.510016], [6.039692, 1.197707, 13.004208], [9.689198, 12.527025, 16.529356], [9.661156, 1.245507, 13.014305], [7.888887, 11.449095, 12.998031], [6.064321, 12.475664, 16.52262], [7.863611, 0.159877, 15.89052], [7.863121, 0.153094, 13.640589], [0.301723, 0.153154, 14.715045], [9.752215, 10.219034, 14.805989], [2.168233, 12.328047, 16.510283], [0.35569, 11.254257, 12.987963], [4.02397, 9.188858, 16.506669], [3.984471, 11.303795, 12.973469], [2.215924, 8.10966, 12.979292], [0.401934, 9.132493, 16.517616], [2.193089, 10.22147, 15.8756], [2.188635, 10.219341, 13.620841]]}}, "run_times": ["r²SCAN+rVV10 relaxation of a free sheet in VASP, on 8×8 k-points (4 atoms): 1,366 s on 16 vCPUs (AMD EPYC).", "r²SCAN and HSE06 bands of a free sheet in VASP, on 12×10 k-points (4 atoms): 320 s on 16 vCPUs (AMD EPYC).", "r²SCAN bands of a free sheet with spin–orbit coupling in VASP, on 36×30 k-points (4 atoms): 1,749 s on 16 vCPUs (AMD EPYC).", "r²SCAN+rVV10 relaxation of a free sheet in VASP, on 5×5 k-points (10 atoms): 875 s on 16 vCPUs (AMD EPYC).", "r²SCAN and HSE06 bands of a free sheet in VASP, on 6×6 k-points (10 atoms): 151 s on 60 vCPUs (AMD EPYC).", "r²SCAN bands of a free sheet with spin–orbit coupling in VASP, on 6×6 k-points (10 atoms): 87 s on 60 vCPUs (AMD EPYC).", "r²SCAN+rVV10 search for the stack's spacing in VASP, on 2×2 k-points (76 atoms): 2,996 s on 60 vCPUs (Intel Xeon).", "r²SCAN+rVV10 relaxation of the stack in VASP, on 2×2 k-points, 2 runs (76 atoms): 594 to 1,194 s each on 60 vCPUs (Intel Xeon).", "r²SCAN+rVV10 energy and dipole of the stack in VASP, on 2×2 k-points (76 atoms): 1,587 s on 60 vCPUs (Intel Xeon).", "r²SCAN+rVV10 energy and dipole of the stack's lower sheet in VASP, on 2×2 k-points (36 atoms): 498 s on 60 vCPUs (Intel Xeon).", "r²SCAN+rVV10 energy and dipole of the stack's upper sheet in VASP, on 2×2 k-points (40 atoms): 425 s on 60 vCPUs (Intel Xeon)."]}